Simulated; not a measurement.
{"formula": "YNi4Al", "space_group": "Cmmm", "property": "electron–phonon coupling and superconductivity", "method": {"name": "Harmonic phonons and their coupling to the electrons by linear response in r²SCAN, without spin–orbit coupling, and then the isotropic Eliashberg equations, with an assumed μ* of 0.13, the conventional value (arXiv:cond-mat/9604124), which we take at the phonons' root mean square energy", "program": "dft", "known_error": "In our tests on 39 superconductors it gave 0.3 to 5.5 times the measured transition temperature, and typically 1.3 times, on 20 its λ was typically 1.5 times the value inferred from experiment, and a few metals that hardly superconduct, or don't, got transitions of up to 12 K."}, "notes": ["The mesh of phonons stands for a supercell 12 Å wide. The electrons' smearing of 0.4 eV, with which the phonons were calculated, can hide a weak charge-density wave. For the sums over the Fermi surface, the phonons and their coupling were interpolated onto a much denser mesh.", "A transition temperature of zero means that none was found down to 0.1 K."], "caution": "Some of these results are doubtful; see the notes after them.", "values": {"electron_phonon_coupling_lambda": 0.18, "lambda_by_the_element_that_moves": {"Y": 0.04, "Ni": 0.13, "Al": 0.02}, "three_lowest_branches_share_of_lambda_percent": 28, "most_strongly_coupled_share_of_the_zone_that_gives_half_of_lambda_percent": 43, "superconducting_temperature_K": 0.0, "superconducting_temperature_at_other_mu_star_K": {"0.10": 0, "0.16": 0}, "superconducting_temperature_anisotropic_K": 0.0, "sommerfeld_coefficient_with_phonon_enhancement_mJ_per_K2_per_mol_of_formula_units": 8.3, "states_of_both_spins_at_fermi_level_per_eV_per_atom": 0.49, "plasma_energy_eV": 4.0, "root_mean_square_fermi_speed_1e6_m_per_s": 0.41, "coupling_weighted_logarithmic_mean_phonon_energy_meV": 19, "coupling_weighted_root_mean_square_phonon_energy_meV": 22, "lambda_times_mean_square_phonon_energy_meV2": 86, "phonon_energy_below_which_half_of_lambda_lies_meV": 18, "highest_phonon_energy_meV": 51}, "measured": ["Measured on YNi4Al (Haucke compound, P6/mmm): Sommerfeld coefficient 1.97 mJ/(K²·mol of atoms) (polycrystal, low-temperature calorimetry)."], "structure": {"cell": {"a": 4.975, "b": 8.381, "c": 3.979}, "sites": [["Y", "2a", 0, 0, 0], ["Ni", "4f", 0.25, 0.25, 0.5], ["Ni", "4i", 0, 0.3313, 0], ["Al", "2c", 0.5, 0, 0.5]], "relaxed_in": "r²SCAN", "starting_structure": "a guess, made by putting other elements into another crystal's structure, and relaxing or resizing it with learned potentials"}, "ground_state": {"method": "r²SCAN", "program": "dft", "energy_above_hull_meV_per_atom": 0, "magnetic_order": "none"}, "notes_on_the_results": {"notes": ["With an eighth of the points on the mesh for the Fermi surface, λ comes out 2% higher. The full mesh's density of states is within 3% of the converged one. The phonons' own mesh wasn't refined. The phonons were calculated directly at none of the wavevectors that would double the primitive cell, so an instability there could be missed."]}, "run_times": {"this_property": ["r²SCAN single point, 2 runs (6 atoms): 4 s (120 k-points) and 10 s (1,100 k-points) on 4 vCPUs (AMD EPYC).", "r²SCAN relaxation (6 atoms, 504 k-points, 4 steps): 15 s on 4 vCPUs (Intel Xeon).", "r²SCAN DFPT electron–phonon coupling with its ground state, Boltzmann resistivity and Eliashberg equations (6 atoms, 9×9×9 k-mesh, 3×3×3 q-mesh, 22×22×22 fine k- and q-mesh): 16 min on 60 vCPUs (Intel Xeon).", "Together these used 16 vCPU-hours."]}}